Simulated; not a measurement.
{"formula": "BaPdScSe3", "space_group": "Pnma", "property": "Bader charges", "method": {"name": "r²SCAN+rVV10, with Bader's analysis of the density", "program": "our DFT code", "known_error": "In our tests on over 100 crystals, our DFT code's and VASP's mean charges of an element differed by 0.01 e in the median, and by about 0.3 e at most, in perchlorates, where our DFT code's match a calculation with all the electrons."}, "notes": ["Sites are numbered by element in the order of the structure's list, and are given only where an element's atoms differ by 0.05 e or more.", "A Bader charge is not an oxidation state: in a salt it's usually smaller, and in an alloy it also counts how the atoms share the space.", "Our own script averages the atoms' charges, and gives any maximum of the density on a bond between two like atoms of a non-metal or metalloid to those atoms.", "Electrons between the atoms, as in an electride, count as an atom's unless the density has a maximum there."], "values": {"mean_charges_e": {"Ba": 1.42, "Pd": -0.05, "Sc": 1.79, "Se": -1.06}, "charges_of_unlike_sites_e": {"Se1": -1.27, "Se2": -1.21, "Se3": -0.69}, "mean_basin_volumes_Å3": {"Ba": 26.2, "Pd": 18.7, "Sc": 10.9, "Se": 31.0}}, "structure": {"cell": {"a": 13.903, "b": 4.09, "c": 10.47}, "sites": [["Ba", "4c", 0.2307, 0.25, 0.0468], ["Pd", "4c", 0.5018, 0.25, 0.5875], ["Sc", "4c", 0.0228, 0.25, 0.3352], ["Se", "4c", 0.0931, 0.25, 0.5741], ["Se", "4c", 0.3565, 0.25, 0.7652], ["Se", "4c", 0.404, 0.25, 0.3695]], "relaxed_in": "r²SCAN+rVV10", "starting_structure": "a calculated one from the Open Quantum Materials Database"}, "ground_state": {"method": "r²SCAN+rVV10", "program": "our DFT code", "energy_above_hull_meV_per_atom": 51, "magnetic_order": "none"}, "run_times": {"this_property": ["Our DFT code, r²SCAN+rVV10 single point with Bader charges (24 atoms, 144 k-points): 42 s on 16 vCPUs (AMD EPYC)."]}}